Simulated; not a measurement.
{"formula": "La3BeAlS7", "space_group": "P6_3", "property": "orbital make-up of the electronic states", "method": {"name": "r²SCAN, with Löwdin's projections of the states", "program": "our DFT code", "known_error": "In our tests on 61 crystals, our DFT code and VASP agreed within 0.05 eV on a centre and 1 point on a share nine times in ten, but another choice of orbitals often changes a share by 10 to 60% of itself, and typically moves a centre by 0.1 eV, or by 0.3 for an early metal's d and 0.7 for a metal's p."}, "notes": ["Our DFT code projects the states on free atoms' orbitals, made orthogonal by Löwdin's method, and our own script averages over energy, so counts and shares are approximate.", "A shell's centre is the mean energy of the middle 80% of its filled states, over all its element's atoms, and its marks are the means around their 10% and 90% points. Its count includes its share of the bonds, so a formally empty shell has one too.", "Energies are from the valence-band top, and states are counted down to −12 eV, or −17 for La 5d, Al 3p and S 3p. A shell may have gaps between its marks, so its centre is a mean and needn't be a level. Weight in a distant band can pull a mark far out, and the centre too.", "The shares of the highest filled and the lowest empty state are means over any states that are degenerate with them. Those within 0.3 eV can differ, since a flatter band nearby can outweigh that state.", "The rest of the states lies in shells that aren't named, such as most elements' outer s, or in no orbital, as between the atoms. Most metals' empty p shells aren't projected on, so their neighbours' counts and shares take in part of that weight.", "The d shell of La is wide enough to take in part of the neighbours' states, so its weight in the filled states can be too high.", "The f shell of La is empty in the free atom, so its count is mixed in from other states, and its weight in the filled states depends much on the projection.", "r²SCAN puts the empty f levels of La too low, so their share of the lowest empty states can be too high.", "The remaining notes are on the crystal's structure and ground state.", "The gap in r²SCAN is typically 20 to 30% too narrow, by our tests."], "structure": {"cell": {"a": 10.198, "c": 5.989}, "sites": [["La", "6c", 0.1411, 0.3916, 0], ["Be", "2b", "1/3", "2/3", 0.4126], ["Al", "2a", 0, 0, 0.2956], ["S", "2b", "1/3", "2/3", 0.7633], ["S", "6c", 0.0785, 0.2153, 0.5527], ["S", "6c", 0.1125, 0.5925, 0.2845]], "relaxed_in": "r²SCAN", "starting_structure": "a calculated one from the Materials Project"}, "values": {"filled_shells": {"La 5d": {"electrons_per_atom": 1.7, "centre_eV": null, "lower_mark_eV": null, "upper_mark_eV": -0.9}, "La 4f": {"electrons_per_atom": 0.2, "centre_eV": -1.37, "lower_mark_eV": -4.3, "upper_mark_eV": -0.4}, "Al 3p": {"electrons_per_atom": 1.7, "centre_eV": null, "lower_mark_eV": null, "upper_mark_eV": -2.5}, "S 3p": {"electrons_per_atom": 4.7, "centre_eV": -2.03, "lower_mark_eV": -4.3, "upper_mark_eV": -0.6}}, "shares_within_0.3_eV_of_the_valence_band_top_percent": {"S 3p": 88, "La 5d": 5, "La 4f": 4, "the rest": 3}, "shares_within_0.3_eV_of_the_conduction_band_bottom_percent": {"La 5d": 46, "La 4f": 12, "S 3p": 9, "Al 3p": 1, "the rest": 32}, "shares_of_the_highest_filled_state_percent": {"S 3p": 87, "La 4f": 5, "La 5d": 4, "Al 3p": 1, "the rest": 2}, "shares_of_the_lowest_empty_state_percent": {"La 5d": 61, "La 4f": 9, "S 3p": 5, "the rest": 26}}, "ground_state": {"method": "r²SCAN", "program": "our DFT code", "energy_above_hull_meV_per_atom": 66, "magnetic_order": "none"}, "notes_on_the_results": {"notes": ["Part of La 5d lies far down, among the s bands, which pull its lower mark down to −11.6 eV, and can pull its centre too, which comes out at −3.28 eV, so neither is given as a value.", "Part of Al 3p lies far down, among the s bands, which pull its lower mark down to −13.7 eV, and can pull its centre too, which comes out at −7.51 eV, so neither is given as a value.", "The remaining notes are on the crystal's structure and ground state.", "The crystal lies 66 meV per atom above another structure of this formula, one from the Materials Project in space group P6_3 too but with its atoms arranged differently."]}, "run_times": {"this_property": ["Our DFT code, r²SCAN single point with density of states (24 atoms, 45 k-points, 490-point k-mesh for the density of states): 73 s on 16 vCPUs (AMD EPYC)."]}}